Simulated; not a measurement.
{"material": "amorphous Sb₃₂Ge₁₉Se₄₉", "family": "infrared chalcogenide glasses", "design": {"base": "Se", "second": "Sb", "second_percent": 32, "third": "Ge", "third_percent": 19, "fourth": null, "fourth_percent": 0}, "nominal_atomic_percent": {"Ge": 19.0, "Sb": 32.0, "Se": 49.0}, "method": "One cell of this glass, which learned potentials quenched from the melt and DFT then relaxed. One cell's values scatter about the glass's. The melts were cooled under a load, which was chosen to bring six trial glasses near their measured densities. So fast a quench leaves more disorder than a real glass has, and the composition may really crystallise or unmix. VASP then calculated the cells in r²SCAN+rVV10 at one k-point, without spin. A cell counts as relaxed if no force is over 0.15 eV/Å. A learned potential proposes how the ions follow a strain or a field, and directions in which it slides are pinned. That can leave one cell's modulus a fifth too high. The moduli are Voigt's averages, an upper bound. Neighbours are counted within 0.4 Å of the sum of their covalent radii but not across four-membered rings, and their means are over the atoms. The mean bond length averages each kind of bond's median. The formation energy is from the elements' crystals and molecules, whose runs had their own cutoff and k-meshes, with no correction. The electrons' responses are plain r²SCAN's. The spectrum is of independent electrons on a finer mesh, with the empty bands raised by HSE06's shift. Tauc's line is fitted where α is 100,000 to 400,000 per cm. The index is at 1550 nm, from that spectrum alone. The index leaves out the defects' absorption, below the Tauc gap or under 0.25 eV in r²SCAN. A nearly gapless cell's index can be a fifth from the others'.", "check_against_measurements": {"summary": "Against measurements on chalcogenide films and glasses, this method's mean error, and its root-mean-square error in a change, were: density 3% low and 4% (32 cases, and 1 with no value); Young's modulus 14% low and 20% (32 cases); index 7% high and 11% (18 cases); dielectric constant κ 4% high and 24% (8 cases, and 2 with no value); Tauc gap 22% low and 29% (27 cases). Over amorphous materials of all sorts, they were 1% high and 2% for 50 bond lengths, and 1% high and 13% for 53 coordination numbers. Between like materials the Tauc gap did no better than predicting no change. There were too few cases to judge dielectric constant κ. No formation energy or thermal conductivity was compared.", "properties": {"density": {"bar": "met", "least_change_taken_as_resolved": "10%"}, "Young's modulus": {"bar": "missed, with an error in a change of 20%, against a bar of 13% and 44% for predicting no change", "least_change_taken_as_resolved": "22%"}, "refractive index": {"bar": "missed, with an error in a change of 11%, against a bar of 3.5% and 22% for predicting no change", "least_change_taken_as_resolved": "13%"}, "mean bond length": {"bar": "missed, with an error in a change of 2.7% among films, against a bar of 2% and 22% for predicting no change", "least_change_taken_as_resolved": "4%"}, "mean coordination number": {"bar": "missed, with an error in a change of 13% (15% among films), against a bar of 10% and 69% for predicting no change", "least_change_taken_as_resolved": "17%"}}, "failed": {"Tauc gap, between like materials": "an error in a change of 29%, against a bar of 9% and 24% for predicting no change"}}, "atoms_in_the_cell": {"Ge": 19, "Sb": 32, "Se": 49}, "density_g_per_cm3": 5.077, "youngs_modulus_gpa": 21.66, "mean_coordination": 2.74, "mean_bond_length_angstrom": 2.585, "formation_energy_ev_per_atom": -0.127, "static_dielectric_constant": 21.417, "refractive_index": 3.528, "tauc_gap_ev": 1.017, "bulk_modulus_gpa": 17.674, "shear_modulus_gpa": 8.358, "electronic_dielectric_constant": 11.309, "hse06_gap_between_levels_at_gamma_ev": 1.28, "failures": [], "structure_from_the_learned_potential": {"cubic_cell_side_angstrom": 14.325, "positions_angstrom": {"Ge": [[14.138, 11.34, 4.213], [8.749, 5.765, 0.153], [13.372, 6.712, 9.358], [6.634, 1.716, 13.21], [6.445, 10.55, 6.44], [0.482, 9.22, 13.924], [4.296, 3.036, 5.617], [2.192, 5.15, 10.139], [12.435, 11.249, 11.692], [0.632, 6.505, 2.296], [3.327, 4.837, 2.531], [1.605, 11.875, 12.247], [7.848, 1.051, 9.773], [2.578, 6.327, 13.52], [2.917, 8.733, 14.316], [9.231, 9.403, 13.146], [10.887, 1.044, 2.428], [10.096, 14.151, 4.557], [5.438, 5.005, 8.676]], "Sb": [[13.006, 7.552, 0.728], [13.635, 0.238, 14.24], [9.182, 8.701, 5.192], [13.551, 7.816, 5.254], [5.231, 11.701, 12.782], [2.811, 12.538, 1.641], [4.95, 0.432, 2.593], [6.977, 6.836, 5.68], [9.626, 4.219, 7.855], [7.114, 13.064, 1.793], [10.713, 4.767, 1.666], [1.438, 4.772, 7.489], [6.95, 7.482, 1.206], [11.058, 6.954, 6.498], [9.254, 12.432, 11.113], [0.059, 13.678, 8.217], [4.416, 13.451, 7.946], [9.398, 6.324, 10.214], [1.232, 0.546, 5.829], [5.179, 10.844, 1.227], [11.586, 2.86, 9.495], [7.637, 0.043, 5.838], [12.798, 2.722, 5.278], [5.682, 4.399, 1.451], [4.409, 2.085, 0.319], [1.286, 1.381, 11.434], [6.552, 2.28, 4.209], [9.949, 3.322, 5.128], [12.049, 11.154, 2.571], [8.795, 3.443, 12.952], [4.961, 5.269, 12.961], [2.397, 10.437, 6.176]], "Se": [[3.171, 12.999, 5.616], [3.298, 9.911, 12.11], [11.047, 10.876, 13.597], [11.452, 4.886, 11.152], [8.585, 10.126, 7.281], [10.106, 7.181, 12.961], [11.648, 8.549, 2.716], [5.935, 7.703, 13.189], [14.148, 10.953, 6.602], [13.814, 5.487, 4.127], [7.639, 2.477, 7.872], [11.223, 11.442, 9.688], [11.125, 14.16, 0.41], [5.421, 8.872, 5.089], [4.976, 10.841, 8.257], [12.934, 2.205, 2.687], [7.889, 13.115, 9.002], [13.706, 2.491, 12.894], [0.018, 13.624, 3.769], [3.098, 3.208, 11.21], [0.47, 11.504, 0.338], [4.12, 5.332, 6.415], [0.87, 7.397, 7.401], [2.53, 3.064, 3.927], [1.89, 10.239, 3.588], [9.175, 2.618, 1.774], [7.488, 13.832, 13.636], [7.931, 10.065, 11.312], [4.05, 6.595, 10.072], [3.399, 13.521, 13.493], [3.349, 1.909, 7.472], [2.269, 12.779, 9.314], [0.838, 6.133, 11.865], [6.473, 12.259, 4.743], [2.793, 7.091, 3.188], [10.451, 11.761, 4.518], [13.132, 13.537, 11.846], [0.297, 1.852, 9.118], [7.602, 4.613, 10.95], [9.811, 1.232, 11.024], [12.968, 4.715, 7.844], [11.58, 8.252, 8.665], [8.335, 9.696, 0.98], [11.568, 0.593, 6.325], [9.757, 5.63, 3.914], [5.828, 1.396, 10.97], [1.514, 4.71, 0.852], [14.106, 9.575, 11.558], [6.918, 6.995, 8.24]]}}, "structure_relaxed_by_dft": {"cubic_cell_side_angstrom": 14.408, "positions_angstrom": {"Ge": [[14.365, 11.496, 4.21], [8.812, 5.768, 0.098], [13.16, 6.553, 9.675], [6.788, 1.604, 13.366], [6.384, 10.515, 6.53], [0.572, 9.284, 14.046], [4.329, 3.246, 5.563], [2.166, 5.177, 10.146], [12.558, 11.279, 11.782], [0.608, 6.606, 2.348], [3.278, 4.915, 2.537], [1.776, 12.005, 12.27], [7.959, 0.978, 9.867], [2.56, 6.359, 13.583], [3.042, 8.783, 14.384], [9.346, 9.401, 13.168], [11.07, 0.99, 2.307], [9.932, 14.249, 4.346], [5.417, 5.079, 8.686]], "Sb": [[13.123, 7.705, 0.78], [13.806, 0.269, 14.076], [9.277, 8.797, 5.289], [13.778, 7.973, 5.384], [5.33, 11.713, 13.07], [2.678, 12.338, 1.833], [4.872, 0.432, 2.701], [7.235, 6.833, 5.894], [9.721, 4.064, 7.892], [7.031, 13.014, 2.0], [10.828, 4.822, 1.632], [1.319, 4.91, 7.512], [7.073, 7.517, 1.24], [11.221, 7.047, 6.533], [9.352, 12.403, 11.168], [14.014, 13.48, 7.982], [4.649, 14.213, 7.842], [9.253, 6.218, 10.131], [1.113, 0.47, 5.92], [5.098, 10.787, 1.411], [11.767, 2.788, 9.596], [7.099, 14.373, 6.121], [12.697, 2.74, 5.232], [5.639, 4.44, 1.437], [4.516, 2.022, 0.366], [1.408, 1.337, 11.246], [6.491, 2.178, 4.322], [9.856, 3.361, 5.06], [12.266, 11.381, 2.55], [8.896, 3.406, 13.012], [4.985, 5.293, 13.06], [2.561, 10.953, 7.209]], "Se": [[3.179, 13.231, 5.806], [3.419, 9.997, 12.175], [11.127, 10.931, 13.672], [11.494, 4.854, 11.186], [8.6, 10.283, 7.309], [10.13, 7.16, 12.921], [11.851, 8.795, 2.744], [5.965, 7.724, 13.3], [13.967, 11.053, 6.493], [13.879, 5.614, 4.2], [7.648, 2.452, 7.996], [11.335, 11.44, 9.768], [11.285, 0.109, 0.086], [5.45, 8.656, 5.371], [5.033, 11.129, 8.385], [13.045, 2.304, 2.671], [8.132, 13.171, 8.978], [13.961, 2.5, 12.706], [0.163, 13.819, 3.748], [3.189, 3.228, 11.074], [0.56, 11.634, 0.248], [4.2, 5.496, 6.37], [0.833, 7.475, 7.565], [2.465, 3.194, 4.002], [2.018, 10.428, 3.562], [9.325, 2.679, 1.824], [7.698, 13.876, 14.003], [8.103, 10.049, 11.281], [4.016, 6.66, 10.056], [3.56, 13.59, 13.399], [3.653, 2.176, 7.555], [1.747, 12.405, 9.176], [0.844, 6.179, 11.886], [6.183, 12.199, 4.838], [2.8, 7.201, 3.155], [10.45, 11.847, 4.297], [13.205, 13.579, 11.752], [0.362, 1.663, 8.946], [7.54, 4.485, 11.053], [9.904, 1.257, 11.134], [13.07, 4.722, 7.937], [11.499, 8.191, 8.818], [8.425, 9.72, 0.926], [11.588, 0.554, 6.15], [9.786, 5.724, 3.85], [5.96, 1.04, 11.154], [1.464, 4.779, 0.866], [14.253, 9.615, 11.701], [6.976, 7.106, 8.464]]}}, "run_times": ["melt and quench on a learned NEP in LAMMPS, and an anneal on PET-MAD-S 1.6, 6 runs (100 atoms): 830 to 1,488 s each on 4 vCPUs (AMD EPYC, Intel Xeon).", "r²SCAN+rVV10 relaxation in VASP, 6 runs (100 atoms): 515 to 1,425 s each on 16 vCPUs (AMD EPYC, Intel Xeon).", "r²SCAN response to a field in VASP, 4 runs (100 atoms): 2,465 to 5,102 s each on 16 vCPUs (AMD EPYC).", "r²SCAN+rVV10 force constants in VASP, 4 runs (100 atoms): 376 to 771 s each on 16 vCPUs (AMD EPYC, Intel Xeon).", "r²SCAN+rVV10 elastic constants in VASP, 6 runs (100 atoms): 864 to 2,098 s each on 16 vCPUs (AMD EPYC, Intel Xeon).", "HSE06 levels in VASP, 4 runs (100 atoms): 181 to 367 s each on 16 vCPUs (AMD EPYC).", "r²SCAN optical spectrum in VASP, 4 runs (100 atoms): 564 to 809 s each on 16 vCPUs (AMD EPYC)."]}